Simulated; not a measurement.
{"formula": "SrLaFeO4", "space_group": "I4mm", "property": "piezoelectric response", "method": {"name": "r²SCAN+U (U = 2.5 eV on Fe), from the Berry phases and stresses of strained cells, the Born charges and the vibrations at Γ, at 0 K, with those charges from Berry phases, and with the electronic permittivity in HSE06, in its magnetic order and averaged over that order's domains", "program": "dft", "known_error": "In our tests of r²SCAN on three crystals like wurtzite, d₃₃ was 2 to 20% from the measured one, and a soft crystal's coefficients, or those whose electrons' and atoms' parts largely cancel, can be much further off; none of those tests was on a magnet."}, "notes": ["Perturbation theory here doesn't take r²SCAN with spin, so the electronic permittivity, on which k² and g rest in part, is HSE06's. In our tests HSE06's electronic permittivity was 5% below the measured one in MnO, and 7 to 25% below PBEsol+U's in four oxides.", "The coefficients are the independent ones of one structural domain, in Voigt's notation, with x along a and y in the plane of a and b. e is for a held strain, and d for a free crystal. Both change sign in the inverted crystal.", "The remaining notes are on the crystal's structure and ground state.", "In our tests on oxides, the gap in r²SCAN with a U missed measured ones by 0.5 eV on average, and was about as often too wide as too narrow.", "r²SCAN+U can choose the wrong magnetic order, or give one to a crystal that really has none."], "values": {"largest_longitudinal_e_C_per_m2": 1.46, "largest_longitudinal_d_pC_per_N": 10.7, "largest_shear_d_pC_per_N": 14.2, "size_of_hydrostatic_d_pC_per_N": 0.7, "largest_longitudinal_g_mV_m_per_N": 43.8, "largest_thickness_coupling_k2_percent": 3.6, "largest_shear_thickness_coupling_k2_percent": 4.6, "largest_clamped_film_e31f_C_per_m2": 1.3, "largest_harvesting_figure_GPa": 7.3, "e_C_per_m2": {"e15": 0.61, "e31": 0.66, "e33": -1.46}, "d_pC_per_N": {"d15": 7.5, "d31": 5.7, "d33": -10.7}, "elastic_constants_GPa": {"C11": 250, "C12": 78.9, "C13": 113, "C33": 257, "C44": 81.6, "C66": 74.7}}, "structure": {"cell": {"a": 3.885, "c": 12.613}, "sites": [["Sr", "2a", 0, 0, 0], ["La", "2a", 0, 0, 0.2836], ["Fe", "2a", 0, 0, 0.6361], ["O", "2a", 0, 0, 0.4713], ["O", "2a", 0, 0, 0.8092], ["O", "4b", 0, 0.5, 0.1477]], "relaxed_in": "r²SCAN+U (U = 2.5 eV on Fe)", "starting_structure": "a calculated one from the Materials Project"}, "ground_state": {"method": "r²SCAN+U", "program": "dft", "energy_above_hull_meV_per_atom": 11, "magnetic_order": "antiferromagnetic"}, "notes_on_the_results": {"notes": ["The longitudinal e is largest in size along c, at −1.46 C/m². Of that, −0.12 comes from the electrons with the atoms held, and −1.34 from the atoms' shifts, to which the vibration at 245 cm⁻¹ (73% O, 15% Fe and 12% Sr, by kinetic energy) gives −1.49.", "A plate's most nearly longitudinal thickness vibration has a coupling k² of up to 3.6%, with the plate's normal along c. Along it, the static permittivity with the cell held is 25.0, and the stiffness against stretching is 257 GPa. A shear thickness vibration's k² is up to 4.6%, with the normal along (x, y, z) = (0.36, 0.36, 0.86). Its motion is along (x, y, z) = (0.61, 0.61, −0.51), with an e of 0.95 C/m² in size and a stiffness at zero field of 70.7 GPa. The static permittivity along that normal is 29.7.", "In a film that its substrate holds in the plane, the transverse coefficient e₃₁,f, which is the charge on its faces for a stretch in the plane, is up to 1.30 C/m² in size, with the film's normal along c. With that normal, e₃₁,f is +1.30 C/m² for any stretch in the plane. Of the +1.30, +0.13 comes from the electrons with the atoms held, and +1.17 from the atoms' shifts, to which the vibration at 245 cm⁻¹ (73% O, 15% Fe and 12% Sr, by kinetic energy) gives +1.36. The harvesting figure e₃₁,f²/ε is up to 7.3 GPa, with the normal along c, where the film's relative permittivity is 25.9.", "In size, the largest longitudinal d is 10.7 pC/N, along c. The largest voltage coefficient g of a plate with electrodes on its faces, which is d over the free crystal's permittivity, both along its normal, is 43.8 mV m/N, along c. The largest shear coefficient of any cut is 14.2 pC/N in size, with the field along any direction 32° from c, and the shear in a plane that contains the field. The hydrostatic coefficient, which is the polarisation that an equal pressure on all sides gives, is 0.7 pC/N in size. For a field along the polar axis, in whichever sense gives the larger result, the least of the three principal strain coefficients is −5.7 pC/N.", "For comparison, the crystal was relaxed again and calculated wholly in PBEsol, with a U of 3.5 eV on Fe. Its volume there is 1.9% smaller. Its gap on the k-mesh is then 2.04 eV. That gives a largest longitudinal e of 1.57 C/m² and d of 12.6 pC/N. That relaxation, and any run in PBEsol with phonons or Berry phases, count in this record's times, but not in its values.", "The remaining notes are on the crystal's structure and ground state.", "The crystal lies 11 meV per atom above another structure of this formula, one from our own calculations in space group P4/nmm."]}, "run_times": {"this_property": ["r²SCAN+U finite-difference Γ-point phonons with their ground state (14 atoms, 96 k-points, spin-polarised): 2.7 min on 16 vCPUs (AMD EPYC).", "r²SCAN+U single point with Berry-phase polarisation, 25 runs (14 atoms, spin-polarised): from 9 s (5×5×5 k-mesh) to 37 s (6×6×6 k-mesh) on 16 vCPUs (AMD EPYC), summing to 8.9 min.", "r²SCAN+U single point with Berry-phase polarisation (14 atoms, 5×5×5 k-mesh, spin-polarised): 25 s on 4 vCPUs (AMD EPYC).", "HSE06 single point (14 atoms, 36 k-points, spin-polarised): 28 s on 16 vCPUs (AMD EPYC).", "HSE06 DFPT permittivity and Born charges with their ground state (14 atoms, 36 k-points, further k-points of its own for the field's response, spin-polarised): 4.2 min on 32 vCPUs (AMD EPYC).", "PBEsol+U single point, 2 runs (14 atoms, spin-polarised): 12 s (75 k-points) and 23 s (200 k-points) on 4 vCPUs (AMD EPYC).", "PBEsol+U relaxation (14 atoms, 75 k-points, spin-polarised, 6 steps): 14 s on 16 vCPUs (AMD EPYC).", "PBEsol+U single point with band energies (14 atoms, 200 k-points, bands at 64 k-points, spin-polarised): 15 s on 16 vCPUs (AMD EPYC).", "PBEsol+U single point with band energies (14 atoms, 200 k-points, bands at 22 k-points, spin-polarised): 31 s on 4 vCPUs (AMD EPYC).", "PBEsol+U DFPT Γ-point phonons, permittivity and Born charges with their ground state (14 atoms, 96 k-points, further k-points of its own for the field's response, spin-polarised): 71 s on 16 vCPUs (AMD EPYC).", "PBEsol+U DFPT Γ-point phonons with their ground state (14 atoms, 320 k-points, spin-polarised): 2.1 min on 16 vCPUs (AMD EPYC).", "PBEsol+U single point with Berry-phase polarisation (14 atoms, 6×6×6 k-mesh, spin-polarised): 28 s on 4 vCPUs (AMD EPYC).", "PBEsol+U single point with Berry-phase polarisation, 6 runs (14 atoms, 6×6×6 k-mesh, spin-polarised): 12 to 16 s each on 16 vCPUs (AMD EPYC), summing to 81 s.", "Together these used 7.0 vCPU-hours."]}}